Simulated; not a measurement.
{"formula": "InGa2AlO6", "space_group": "C2/c", "property": "Seebeck coefficient against doping and temperature", "of": {"carriers": "electrons"}, "method": {"name": "Boltzmann equation at a constant relaxation time, on r²SCAN's bands with spin–orbit coupling", "program": "The DFT code and BoltzTraP2 26.3.1"}, "notes": ["BoltzTraP2 interpolated the bands from 322 k-points that symmetry leaves distinct, and misses further points near the edges by about 1 meV.", "Each mass is that of one parabolic band with as many electrons and the same conductivity or Seebeck coefficient.", "The values without an axis are for grains of all orientations side by side. In so low a symmetry the axes are the conductivity's principal ones, which are found anew at each doping and temperature.", "While one sign of carrier conducts, the coefficient depends on how the relaxation time changes with energy, and not on its length. The second set of values has scattering in proportion to the density of states, which in doped crystals missed measurements by more, nearly always falling short, and sometimes had the wrong sign.", "The highest power factor is sought among the dopings of 10¹⁷ to 10²¹ per cm³ that give the coefficient the carriers' own sign, and leave the Fermi level within 0.5 eV of the gap.", "Doping only moves the Fermi level in the static crystal's bands, which is crude at 10²¹ per cm³. Phonon drag and polarons are left out, and whether the crystal can be so doped or so heated isn't calculated.", "The remaining notes are on the crystal's structure and ground state.", "The gap in r²SCAN is typically 20 to 30% too narrow, by our tests."], "caution": "Some of these results are doubtful; see the notes after them.", "values": {"net_doping_per_cm3": [1e+18, 1e+19, 1e+20, 1e+21], "seebeck_coefficient_microvolt_per_K": {"300 K": [-334, -152, -42, null], "600 K": [-424, -232, -81, null], "900 K": [-479, -284, -115, null]}, "seebeck_coefficient_with_scattering_by_density_of_states_microvolt_per_K": {"300 K": [-285, -114, -23, null], "600 K": [-374, -186, -49, null], "900 K": [-426, -233, -74, null]}, "seebeck_coefficient_by_axis_microvolt_per_K": {"best conducting": {"300 K": [-335, -153, -42, null], "600 K": [-425, -233, -81, null], "900 K": [-479, -284, -116, null]}, "second": {"300 K": [-334, -152, -42, null], "600 K": [-424, -232, -81, null], "900 K": [-479, -284, -115, null]}, "third": {"300 K": [-334, -152, -42, null], "600 K": [-424, -232, -81, null], "900 K": [-478, -284, -115, null]}}, "conductivity_over_relaxation_time_1e18_per_ohm_m_s": {"300 K": [0.095, 0.94, 8.5, null], "600 K": [0.092, 0.91, 8.4, null], "900 K": [0.088, 0.88, 8.2, null]}, "conductivity_over_relaxation_time_by_axis_1e18_per_ohm_m_s": {"best conducting": {"300 K": [0.099, 0.98, 8.9, null], "600 K": [0.095, 0.95, 8.7, null], "900 K": [0.092, 0.91, 8.5, null]}, "second": {"300 K": [0.095, 0.94, 8.5, null], "600 K": [0.092, 0.91, 8.4, null], "900 K": [0.088, 0.88, 8.2, null]}, "third": {"300 K": [0.092, 0.9, 8.1, null], "600 K": [0.088, 0.87, 8.0, null], "900 K": [0.085, 0.84, 7.8, null]}}, "fermi_level_above_the_conduction_band_bottom_eV": {"300 K": [-0.03, 0.05, 0.25, null], "600 K": [-0.12, 0.01, 0.24, null], "900 K": [-0.24, -0.05, 0.23, null]}, "conductivity_mass_in_electron_masses": {"300 K": [0.3, 0.3, 0.33, null], "600 K": [0.31, 0.31, 0.34, null], "900 K": [0.32, 0.32, 0.34, null]}, "seebeck_mass_in_electron_masses": {"300 K": [0.29, 0.29, 0.3, null], "600 K": [0.29, 0.29, 0.3, null], "900 K": [0.3, 0.3, 0.31, null]}, "highest_power_factor_over_relaxation_time_1e10_W_per_m_K2_s": {"300 K": 2.2, "600 K": 6.1, "900 K": 11}, "doping_at_that_power_factor_per_cm3": {"300 K": 1e+19, "600 K": 4e+19, "900 K": 7e+19}, "seebeck_coefficient_at_that_power_factor_microvolt_per_K": {"300 K": -134, "600 K": -134, "900 K": -134}, "gap_of_these_bands_eV": 2.75}, "structure": {"cell": {"a": 9.428, "b": 8.991, "c": 5.25, "beta": 98.16}, "sites": [["In", "4e", 0, 0.0942, 0.25], ["Ga", "8f", 0.1839, 0.4078, 0.2956], ["Al", "4e", 0, 0.7224, 0.25], ["O", "8f", 0.1054, 0.2638, 0.0769], ["O", "8f", 0.1162, 0.102, 0.6391], ["O", "8f", 0.1315, 0.4135, 0.6269]], "relaxed_in": "r²SCAN", "starting_structure": "a calculated one from the Alexandria database"}, "ground_state": {"method": "r²SCAN", "program": "dft", "energy_above_hull_meV_per_atom": 38, "magnetic_order": "none"}, "notes_on_the_results": {"notes": ["The bands have a gap of 2.75 eV, against a gap of 2.75 eV without spin–orbit coupling.", "Within 0.3 eV of their bottom, the conduction bands have minima at Γ (one valley).", "A null Seebeck coefficient at one doping is where the Fermi level would lie over 0.5 eV beyond the gap, which wasn't calculated."], "on_the_method": {"known_error": "In our only tests with gaps over 1 eV in r²SCAN, on three oxides and TiCoSb, whose gaps reach 2.2 eV, it fell short of all 14 measured coefficients, typically by a third."}}, "run_times": {"this_property": ["r²SCAN+SOC single point with band energies, 3 runs (20 atoms, 48 k-points): from 25 s (bands at 49 k-points) to 70 s (bands at 249 k-points) on 16 vCPUs (AMD EPYC), summing to 2.0 min.", "BoltzTraP2, band interpolation and Boltzmann transport (20 atoms, 10 bands, 322 irreducible k-points): 8 s on 4 vCPUs (Intel Xeon).", "BoltzTraP2, band interpolation and search for valleys (20 atoms, 10 bands, 322 irreducible k-points): 3 s on 4 vCPUs (Intel Xeon).", "Together these used 33 vCPU-minutes."]}}